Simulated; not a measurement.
{"series": "Responses to fields and strains: ZrO2 with 4 X on cation sites and 4 Ta on cation sites, in a cell of 32 formula units, stress-free", "what_changes": "the element X", "about": "These values are gathered from the members' own records, and the series may have further members that aren't given here. A pair of members is compared in the methods that have both. The methods disagree on it if two put it in opposite orders, each by more than any stated margin, and it's otherwise too close to tell if one is within that margin. Signs are counted likewise. A percentage is null where the mean size is within the margin. Agreement between methods doesn't show that they're right.", "quantities": [{"quantity": "the polar phase's mean static permittivity", "methods_and_checks": ["DFT, for one domain at 0 K, from structures that the learned potential PET-MAD proposed. Each functional has its own relaxations. Against measurements, the static permittivity of stress-free cells in r²SCAN+rVV10 had errors of −31 to +145% (8 values) in HfO2 and its alloys and −11 to +27% (6 values) in ZrO2 and its alloys."], "members": [{"member": "Al", "r²SCAN+rVV10": 26.6, "r²SCAN": 29.5, "PBEsol": 27.3, "LDA": 26.3}, {"member": "Ga", "note": "Its own record lists a doubt. The polar phase's ions don't respond linearly to fields of ±1 MV/cm in r²SCAN+rVV10, so its linear values may hold only for much smaller ones. The polar phase's ions don't respond linearly to strains of ±0.5% in r²SCAN+rVV10, so its linear values may hold only for much smaller ones.", "r²SCAN+rVV10": 33.2, "PBEsol": 30.2, "LDA": 27.0}, {"member": "In", "r²SCAN+rVV10": 25.2, "r²SCAN": 26.3, "PBEsol": 26.7, "LDA": 24.7, "HSE06": 25.6}, {"member": "Sc", "r²SCAN+rVV10": 25.3, "r²SCAN": 26.3, "PBEsol": 26.8, "LDA": 24.8, "HSE06": 25.2}, {"member": "Y", "r²SCAN+rVV10": 26.0, "r²SCAN": 27.3, "PBEsol": 27.3, "LDA": 25.2, "HSE06": 26.3}, {"member": "La", "note": "In r²SCAN+rVV10, r²SCAN and PBEsol the polar cell lies 37 to 45% of the way from the pure phase to the tetragonal phase, so its piezoelectric constants can be far from an undistorted one's.", "r²SCAN+rVV10": 37.9, "r²SCAN": 38.1, "PBEsol": 39.4, "LDA": 32.5}, {"member": "Gd", "r²SCAN+rVV10": 26.8, "r²SCAN": 28.6, "PBEsol": 28.0, "LDA": 25.9, "HSE06": 28.1}, {"member": "Lu", "r²SCAN+rVV10": 25.1, "r²SCAN": 26.2, "PBEsol": 26.5, "LDA": 24.5, "HSE06": 25.3}], "agreement": {"margin": 0.3, "all methods": {"on_each_member's_sign": {"agree": 8, "disagree": 0}, "on_each_pair's_order": {"agree": 23, "disagree": 1, "too_close_to_tell": 4}}, "PBEsol against r²SCAN+rVV10": {"on_each_member's_sign": {"agree": 8, "disagree": 0}, "on_each_pair's_order": {"agree": 23, "disagree": 0, "too_close_to_tell": 5}, "mean_difference": 0.762, "mean_absolute_difference_as_percent_of_the_mean_size": 5.4, "mean_absolute_difference_in_changes_between_members_as_percent_of_their_mean_size": 27.1}, "LDA against r²SCAN+rVV10": {"on_each_member's_sign": {"agree": 8, "disagree": 0}, "on_each_pair's_order": {"agree": 24, "disagree": 0, "too_close_to_tell": 4}, "mean_difference": -1.9, "mean_absolute_difference_as_percent_of_the_mean_size": 6.7, "mean_absolute_difference_in_changes_between_members_as_percent_of_their_mean_size": 49.9}, "r²SCAN against r²SCAN+rVV10": {"on_each_member's_sign": {"agree": 7, "disagree": 0}, "on_each_pair's_order": {"agree": 17, "disagree": 0, "too_close_to_tell": 4}, "mean_difference": 1.34, "mean_absolute_difference_as_percent_of_the_mean_size": 4.9, "mean_absolute_difference_in_changes_between_members_as_percent_of_their_mean_size": 23.1}, "HSE06 against r²SCAN+rVV10": {"on_each_member's_sign": {"agree": 5, "disagree": 0}, "on_each_pair's_order": {"agree": 7, "disagree": 0, "too_close_to_tell": 3}, "mean_difference": 0.42, "mean_absolute_difference_as_percent_of_the_mean_size": 1.8, "mean_absolute_difference_in_changes_between_members_as_percent_of_their_mean_size": 71.4}}}, {"quantity": "the polar phase's e33, in C/m²", "methods_and_checks": ["DFT, for one domain at 0 K, from structures that the learned potential PET-MAD proposed. Each functional has its own relaxations. Signs are for an axis along the polarisation, as counted from the fluorite structure. This quantity wasn't checked against measurements in HfO2 or ZrO2."], "members": [{"member": "Al", "r²SCAN+rVV10": -1.84, "r²SCAN": -2.15, "PBEsol": -1.8, "LDA": -1.58}, {"member": "Ga", "note": "Its own record lists a doubt. The polar phase's ions don't respond linearly to fields of ±1 MV/cm in r²SCAN+rVV10, so its linear values may hold only for much smaller ones. The polar phase's ions don't respond linearly to strains of ±0.5% in r²SCAN+rVV10, so its linear values may hold only for much smaller ones.", "r²SCAN+rVV10": -3.92, "PBEsol": -2.3, "LDA": -2.13}, {"member": "In", "r²SCAN+rVV10": -1.83, "r²SCAN": -1.8, "PBEsol": -1.73, "LDA": -1.87, "HSE06": -1.83}, {"member": "Sc", "r²SCAN+rVV10": -1.65, "r²SCAN": -1.55, "PBEsol": -1.54, "LDA": -1.71, "HSE06": -1.51}, {"member": "Y", "r²SCAN+rVV10": -1.89, "r²SCAN": -1.82, "PBEsol": -1.69, "LDA": -1.9, "HSE06": -1.72}, {"member": "La", "note": "In r²SCAN+rVV10, r²SCAN and PBEsol the polar cell lies 37 to 45% of the way from the pure phase to the tetragonal phase, so its piezoelectric constants can be far from an undistorted one's.", "r²SCAN+rVV10": -2.43, "r²SCAN": -0.93, "PBEsol": -2.68, "LDA": -1.6}, {"member": "Gd", "r²SCAN+rVV10": -2.14, "r²SCAN": -2.22, "PBEsol": -1.88, "LDA": -2.09, "HSE06": -2.28}, {"member": "Lu", "r²SCAN+rVV10": -1.67, "r²SCAN": -1.57, "PBEsol": -1.53, "LDA": -1.72, "HSE06": -1.52}], "agreement": {"margin": 0.015, "all methods": {"on_each_member's_sign": {"agree": 8, "disagree": 0}, "on_each_pair's_order": {"agree": 15, "disagree": 12, "too_close_to_tell": 1}}, "PBEsol against r²SCAN+rVV10": {"on_each_member's_sign": {"agree": 8, "disagree": 0}, "on_each_pair's_order": {"agree": 23, "disagree": 3, "too_close_to_tell": 2}, "mean_difference": 0.278, "mean_absolute_difference_as_percent_of_the_mean_size": 15.7, "mean_absolute_difference_in_changes_between_members_as_percent_of_their_mean_size": 70.2}, "LDA against r²SCAN+rVV10": {"on_each_member's_sign": {"agree": 8, "disagree": 0}, "on_each_pair's_order": {"agree": 19, "disagree": 7, "too_close_to_tell": 2}, "mean_difference": 0.346, "mean_absolute_difference_as_percent_of_the_mean_size": 17.8, "mean_absolute_difference_in_changes_between_members_as_percent_of_their_mean_size": 88.6}, "r²SCAN against r²SCAN+rVV10": {"on_each_member's_sign": {"agree": 7, "disagree": 0}, "on_each_pair's_order": {"agree": 13, "disagree": 7, "too_close_to_tell": 1}, "mean_difference": 0.201, "mean_absolute_difference_as_percent_of_the_mean_size": 16.3, "mean_absolute_difference_in_changes_between_members_as_percent_of_their_mean_size": 175.4}, "HSE06 against r²SCAN+rVV10": {"on_each_member's_sign": {"agree": 5, "disagree": 0}, "on_each_pair's_order": {"agree": 8, "disagree": 1, "too_close_to_tell": 1}, "mean_difference": 0.064, "mean_absolute_difference_as_percent_of_the_mean_size": 6.5, "mean_absolute_difference_in_changes_between_members_as_percent_of_their_mean_size": 64.2}}}, {"quantity": "the polar phase's d33 with its plane clamped, in pm/V", "methods_and_checks": ["DFT, for one domain at 0 K, from structures that the learned potential PET-MAD proposed. Each functional has its own relaxations. Signs are for an axis along the polarisation, as counted from the fluorite structure. This quantity wasn't checked against measurements in HfO2 or ZrO2."], "members": [{"member": "Al", "note": "Its own record lists a doubt. The polar phase's softest strain has a modulus of 45 GPa in r²SCAN+rVV10, 30 GPa in r²SCAN, 41 GPa in PBEsol and 59 GPa in LDA, so the constants d that involve it are uncertain.", "r²SCAN+rVV10": -5.39, "r²SCAN": -6.3, "PBEsol": -5.74, "LDA": -4.08}, {"member": "Ga", "note": "Its own record lists a doubt. The polar phase's ions don't respond linearly to fields of ±1 MV/cm in r²SCAN+rVV10, so its linear values may hold only for much smaller ones. The polar phase's ions don't respond linearly to strains of ±0.5% in r²SCAN+rVV10, so its linear values may hold only for much smaller ones.", "r²SCAN+rVV10": -12.55, "PBEsol": -6.6, "LDA": -5.72}, {"member": "In", "r²SCAN+rVV10": -5.11, "r²SCAN": -5.01, "PBEsol": -5.01, "LDA": -5.23, "HSE06": -4.98}, {"member": "Sc", "r²SCAN+rVV10": -4.46, "r²SCAN": -4.17, "PBEsol": -4.3, "LDA": -4.64, "HSE06": -3.92}, {"member": "Y", "r²SCAN+rVV10": -5.35, "r²SCAN": -5.17, "PBEsol": -4.91, "LDA": -5.36, "HSE06": -4.72}, {"member": "La", "note": "In r²SCAN+rVV10, r²SCAN and PBEsol the polar cell lies 37 to 45% of the way from the pure phase to the tetragonal phase, so its piezoelectric constants can be far from an undistorted one's. The polar phase's softest strain has a modulus of 9 GPa in r²SCAN+rVV10, 10 GPa in r²SCAN, 12 GPa in PBEsol and 53 GPa in LDA, so the constants d that involve it are uncertain.", "r²SCAN+rVV10": -24.62, "r²SCAN": -9.56, "PBEsol": -23.98, "LDA": -4.49}, {"member": "Gd", "note": "Its own record lists a doubt. The polar phase's softest strain has a modulus of 77 GPa in r²SCAN+rVV10, 60 GPa in r²SCAN, 74 GPa in PBEsol, 82 GPa in LDA and 47 GPa in HSE06, so the constants d that involve it are uncertain.", "r²SCAN+rVV10": -6.3, "r²SCAN": -6.63, "PBEsol": -5.62, "LDA": -6.09, "HSE06": -6.88}, {"member": "Lu", "r²SCAN+rVV10": -4.64, "r²SCAN": -4.32, "PBEsol": -4.38, "LDA": -4.76, "HSE06": -4.06}], "agreement": {"margin": 0.05, "all methods": {"on_each_member's_sign": {"agree": 8, "disagree": 0}, "on_each_pair's_order": {"agree": 15, "disagree": 13}}, "PBEsol against r²SCAN+rVV10": {"on_each_member's_sign": {"agree": 8, "disagree": 0}, "on_each_pair's_order": {"agree": 25, "disagree": 2, "too_close_to_tell": 1}, "mean_difference": 0.985, "mean_absolute_difference_as_percent_of_the_mean_size": 12.5, "mean_absolute_difference_in_changes_between_members_as_percent_of_their_mean_size": 26.4}, "LDA against r²SCAN+rVV10": {"on_each_member's_sign": {"agree": 8, "disagree": 0}, "on_each_pair's_order": {"agree": 17, "disagree": 10, "too_close_to_tell": 1}, "mean_difference": 3.51, "mean_absolute_difference_as_percent_of_the_mean_size": 42.3, "mean_absolute_difference_in_changes_between_members_as_percent_of_their_mean_size": 98.5}, "r²SCAN against r²SCAN+rVV10": {"on_each_member's_sign": {"agree": 7, "disagree": 0}, "on_each_pair's_order": {"agree": 20, "disagree": 0, "too_close_to_tell": 1}, "mean_difference": 2.1, "mean_absolute_difference_as_percent_of_the_mean_size": 30.8, "mean_absolute_difference_in_changes_between_members_as_percent_of_their_mean_size": 77.1}, "HSE06 against r²SCAN+rVV10": {"on_each_member's_sign": {"agree": 5, "disagree": 0}, "on_each_pair's_order": {"agree": 9, "disagree": 1}, "mean_difference": 0.26, "mean_absolute_difference_as_percent_of_the_mean_size": 9.5, "mean_absolute_difference_in_changes_between_members_as_percent_of_their_mean_size": 65.4}}}, {"quantity": "the tetragonal phase's mean static permittivity", "methods_and_checks": ["DFT, for one domain at 0 K, from structures that the learned potential PET-MAD proposed. Each functional has its own relaxations. Against measurements, the static permittivity of stress-free cells in r²SCAN+rVV10 had errors of −31 to +145% (8 values) in HfO2 and its alloys and −11 to +27% (6 values) in ZrO2 and its alloys."], "members": [{"member": "Al", "note": "In every method the tetragonal cell has distorted with the cell's own period, and only 50 to 67% of the Hf and Zr that could have eight bonds keep them. That can halve its permittivity. In r²SCAN+rVV10 the tetragonal cell would deform if it were wholly free, so its permittivity is only that of a held cell. The other methods weren't tested for that.", "LDA": 41.2}, {"member": "Ga", "note": "In every method the tetragonal cell has distorted with the cell's own period, and only 46 to 79% of the Hf and Zr that could have eight bonds keep them. That can halve its permittivity.", "r²SCAN+rVV10": 38.6, "r²SCAN": 55.2, "PBEsol": 40.3, "LDA": 36.8, "HSE06": 44.1}, {"member": "In", "note": "In r²SCAN and HSE06 the tetragonal cell has distorted with the cell's own period, and only 62 to 67% of the Hf and Zr that could have eight bonds keep them. That can halve its permittivity. The other methods are in a less distorted form.", "r²SCAN+rVV10": 55.8, "r²SCAN": 57.6, "PBEsol": 58.8, "LDA": 50.9, "HSE06": 47.9}, {"member": "Sc", "note": "In r²SCAN and HSE06 the tetragonal cell has distorted with the cell's own period, and only 62% of the Hf and Zr that could have eight bonds keep them. That can halve its permittivity. The other methods are in a less distorted form.", "r²SCAN+rVV10": 50.4, "r²SCAN": 51.3, "PBEsol": 56.7, "LDA": 47.3, "HSE06": 47.4}, {"member": "Y", "r²SCAN+rVV10": 35.6, "r²SCAN": 38.7, "PBEsol": 37.8, "LDA": 34.3, "HSE06": 37.7}, {"member": "La", "note": "In every method the tetragonal cell has distorted with the cell's own period, and only 38 to 79% of the Hf and Zr that could have eight bonds keep them. That can halve its permittivity.", "r²SCAN+rVV10": 39.7, "r²SCAN": 44.9, "PBEsol": 42.9, "LDA": 35.0, "HSE06": 32.1}, {"member": "Gd", "r²SCAN+rVV10": 36.4, "r²SCAN": 40.2, "PBEsol": 38.3, "LDA": 34.4, "HSE06": 40.4}, {"member": "Lu", "r²SCAN+rVV10": 36.4, "r²SCAN": 39.6, "PBEsol": 38.8, "LDA": 35.7, "HSE06": 38.4}]}, {"quantity": "the monoclinic phase's mean static permittivity", "methods_and_checks": ["DFT, for one domain at 0 K, from structures that the learned potential PET-MAD proposed. Each functional has its own relaxations. Against measurements, the static permittivity of stress-free cells in r²SCAN+rVV10 had errors of −31 to +145% (8 values) in HfO2 and its alloys and −11 to +27% (6 values) in ZrO2 and its alloys."], "members": [{"member": "Al", "r²SCAN+rVV10": 20.3, "r²SCAN": 21.0, "PBEsol": 21.1, "LDA": 19.9, "HSE06": 20.0}, {"member": "Ga", "r²SCAN+rVV10": 20.7, "r²SCAN": 21.2, "PBEsol": 21.7, "LDA": 20.5, "HSE06": 20.3}, {"member": "In", "r²SCAN+rVV10": 20.2, "r²SCAN": 20.6, "PBEsol": 21.2, "LDA": 20.0, "HSE06": 19.9}, {"member": "Sc", "r²SCAN+rVV10": 20.2, "r²SCAN": 20.6, "PBEsol": 21.1, "LDA": 20.0, "HSE06": 19.7}, {"member": "Y", "r²SCAN+rVV10": 20.4, "r²SCAN": 20.7, "PBEsol": 21.2, "LDA": 20.0, "HSE06": 19.9}, {"member": "La", "r²SCAN+rVV10": 22.6, "r²SCAN": 23.2, "PBEsol": 23.3, "LDA": 21.8, "HSE06": 23.8}, {"member": "Gd", "r²SCAN+rVV10": 20.8, "r²SCAN": 21.2, "PBEsol": 21.6, "LDA": 20.3, "HSE06": 20.3}, {"member": "Lu", "r²SCAN+rVV10": 20.1, "r²SCAN": 20.4, "PBEsol": 20.9, "LDA": 19.8, "HSE06": 19.6}], "agreement": {"margin": 0.2, "all methods": {"on_each_member's_sign": {"agree": 8, "disagree": 0}, "on_each_pair's_order": {"agree": 15, "disagree": 0, "too_close_to_tell": 13}}, "r²SCAN against r²SCAN+rVV10": {"on_each_member's_sign": {"agree": 8, "disagree": 0}, "on_each_pair's_order": {"agree": 16, "disagree": 0, "too_close_to_tell": 12}, "mean_difference": 0.45, "mean_absolute_difference_as_percent_of_the_mean_size": 2.2, "mean_absolute_difference_in_changes_between_members_as_percent_of_their_mean_size": 20.8}, "PBEsol against r²SCAN+rVV10": {"on_each_member's_sign": {"agree": 8, "disagree": 0}, "on_each_pair's_order": {"agree": 18, "disagree": 0, "too_close_to_tell": 10}, "mean_difference": 0.85, "mean_absolute_difference_as_percent_of_the_mean_size": 4.1, "mean_absolute_difference_in_changes_between_members_as_percent_of_their_mean_size": 15.4}, "LDA against r²SCAN+rVV10": {"on_each_member's_sign": {"agree": 8, "disagree": 0}, "on_each_pair's_order": {"agree": 17, "disagree": 0, "too_close_to_tell": 11}, "mean_difference": -0.375, "mean_absolute_difference_as_percent_of_the_mean_size": 1.8, "mean_absolute_difference_in_changes_between_members_as_percent_of_their_mean_size": 29.0}, "HSE06 against r²SCAN+rVV10": {"on_each_member's_sign": {"agree": 8, "disagree": 0}, "on_each_pair's_order": {"agree": 18, "disagree": 0, "too_close_to_tell": 10}, "mean_difference": -0.225, "mean_absolute_difference_as_percent_of_the_mean_size": 2.5, "mean_absolute_difference_in_changes_between_members_as_percent_of_their_mean_size": 61.5}}}]}